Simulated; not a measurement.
{"formula": "BaScF5", "space_group": "C2/c", "property": "electronic permittivity and Born charges", "method": {"name": "HSE06 perturbation theory, with the ions held, on the structure from r²SCAN", "program": "dft", "known_error": "In our tests of HSE06 on 19 crystals without moments, the electronic permittivity was typically 2% from the measured one, and at worst 35% too low."}, "notes": ["The indices and the reflectance, at normal incidence, hold well below the gap and above the vibrations, and the polarisability is by Clausius and Mossotti's relation. A single permittivity is a mean over directions, and the single index and the reflectance follow from the mean electronic permittivity. The principal indices are listed lowest first, and the birefringence is their spread.", "Tensors have x along a and y in the plane of a and b, and a Born tensor is that of the atom at its site's listed position, with a row for each direction of the field. An element's sites are numbered in the structure's order.", "The remaining notes are on the crystal's structure and ground state.", "The gap of a halide in r²SCAN is typically 25 to 35% too narrow, by our tests."], "caution": "Some of these results are doubtful; see the notes after them.", "structure": {"cell": {"a": 4.478, "b": 15.321, "c": 5.557, "beta": 91.59}, "sites": [["Ba", "4e", 0, 0.1666, 0.25], ["Sc", "4e", 0, 0.4272, 0.25], ["F", "4e", 0, 0.8793, 0.25], ["F", "8f", 0.0099, 0.3236, 0.0133], ["F", "8f", 0.2283, 0.4751, 0.5822]], "relaxed_in": "r²SCAN", "starting_structure": "a guess, made by putting other elements into another crystal's structure, and relaxing or resizing it with learned potentials"}, "values": {"electronic_permittivity": 2.48, "refractive_index": 1.57, "principal_refractive_indices": [1.563, 1.578, 1.58], "birefringence": 0.017, "reflectance_below_the_gap": 0.05, "electronic_polarisability_Å3_per_formula_unit": 7.51, "electronic_permittivity_tensor": [[2.45, 0, 0.01], [0, 2.5, 0], [0.01, 0, 2.49]], "born_charges_e": [{"site": "Ba", "mean": 2.72, "tensor": [[2.72, 0, 0.09], [0, 2.73, 0], [0.06, 0, 2.71]]}, {"site": "Sc", "mean": 3.63, "tensor": [[3.39, 0, -0.07], [0, 3.76, 0], [-0.03, 0, 3.75]]}, {"site": "F1", "mean": -1.27, "tensor": [[-1.7, 0, 0.03], [0, -0.88, 0], [0.03, 0, -1.25]]}, {"site": "F2", "mean": -1.31, "tensor": [[-1.2, 0.01, 0.04], [0.02, -1.43, -0.21], [0.02, -0.21, -1.29]]}, {"site": "F3", "mean": -1.23, "tensor": [[-1.0, 0.31, -0.06], [0.31, -1.37, -0.28], [-0.06, -0.33, -1.32]]}]}, "ground_state": {"method": "r²SCAN", "program": "dft", "energy_above_hull_meV_per_atom": 32, "magnetic_order": "none"}, "notes_on_the_results": {"notes": ["The structure's stability wasn't tested in HSE06. In r²SCAN a vibration at Γ is imaginary, at 134i cm⁻¹."]}, "run_times": {"this_property": ["HSE06 single point (14 atoms, 15 k-points): 12 s on 16 vCPUs (AMD EPYC).", "HSE06 DFPT permittivity and Born charges with their ground state (14 atoms, 15 k-points, further k-points of its own for the field's response): 37 s on 16 vCPUs (AMD EPYC).", "Together these used 13 vCPU-minutes."]}}